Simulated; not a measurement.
{"formula": "CaPt5Sb", "space_group": "R-3", "property": "Mössbauer parameters", "of": {"nucleus": "121Sb"}, "method": {"name": "r²SCAN", "program": "dft", "known_error": "In our tests its isomer shifts missed 16 measured ones by 0.5 mm/s on average, and its quadrupole couplings missed 83 measured ones of various elements, three of them Sb's, by 10% in the median."}, "notes": ["The parameters are for atoms at rest. Velocities are for the γ ray of 37.13 keV. The coupling is eQVzz, for the ground level's tabulated quadrupole moment Q of −543 mb (Stone, IAEA, INDC(NDS)-0833, 2021).", "The isomer shift is against InSb, from the density at the nucleus by a straight line that is fitted to the measured shifts of 16 sites. In our tests that line put InSb itself at +0.47 mm/s, and not at zero. How well it ranks similar crystals hasn't been tested.", "Spin–orbit coupling is left out, which can move the gradients at and beside Pt and Sb. In our tests it moved some heavy elements' by next to nothing, and Bi's in Bi₂Se₃ by over half."], "values": {"sites": {"Sb": {"isomer_shift_mm_per_s": 0.61, "quadrupole_coupling_mm_per_s": 9.15, "Vzz_1e21_V_per_m2": -20.9, "asymmetry": 0, "Vzz_axis": "along c (towards a neighbouring Pt)"}}}, "structure": {"cell": {"a": 5.364, "c": 30.865}, "sites": [["Ca", "3a", 0, 0, 0], ["Ca", "3b", 0, 0, 0.5], ["Pt", "6c", 0, 0, 0.1659], ["Pt", "6c", 0, 0, 0.3123], ["Pt", "18f", 0.0021, 0.4468, 0.5727], ["Sb", "6c", 0, 0, 0.3943]], "relaxed_in": "r²SCAN", "starting_structure": "a calculated one, made by putting other elements into a structure from the Materials Project or the Crystallography Open Database and relaxing it with the learned potential PET-OMat"}, "ground_state": {"method": "r²SCAN", "program": "dft", "energy_above_hull_meV_per_atom": 30, "magnetic_order": "none"}, "notes_on_the_results": {"notes": ["By Löwdin's projections, Sb's valence shell holds 1.62 s and 3.21 p electrons, of which the p orbital along the axis of Vzz holds 1.17 electrons, and the two across it 1.02 each on average. These counts move charge from anions to cations, so they compare only between sites with like neighbours, and to about 0.03 electron. In our tests an imbalance of under 0.2 electron followed the gradient poorly. In a few test crystals an s electron was worth about −19 mm/s of shift, and a p electron +1."]}, "run_times": {"this_property": ["r²SCAN single point with electric field gradients, 2 runs (14 atoms): 20 s (400 k-points) and 56 s (864 k-points) on 16 vCPUs (Intel Xeon).", "r²SCAN single point (14 atoms, 400 k-points): 35 s on 16 vCPUs (Intel Xeon).", "Together these used 30 vCPU-minutes."]}}